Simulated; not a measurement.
{"formula": "Ti2CrIr2AgAl2", "space_group": "P-4m2", "property": "magnetic ground state among collinear orders", "method": {"name": "r²SCAN", "program": "dft", "known_error": "On metals of V to Ni other than oxides and halides in our tests, it told rightly whether a magnet has a net moment or is an antiferromagnet in 82 of 96, made strong magnets' net moments 14% too large on average, and gave moments to 13 of 22 that have no magnetic order. Its competing phases and elements may have used any of our builds. Put on one zero, their energies agreed within 0.13 meV per atom in nine of ten, but about one magnetic run in fifty ended in another state."}, "notes": ["The moments are spins alone, and a site's is that within a sphere whose radius is about 0.4 of its atom's shortest bond.", "A label such as Ir1 counts that element's sites, in the structure's order.", "The values with spin–orbit coupling rest on a further run, with no atom moved and the spins started along c. All the others leave it out.", "Moments that are too large can reverse the polarisation's sign, as they do in iron.", "r²SCAN puts the magnetic metals Cr, Fe and Co too low in energy beside many of their compounds, so one that has been made can seem unstable, most of all where that element is among its competing phases.", "In our tests r²SCAN made most magnetic metals' net moments too large, a few by over half. A weak moment can be several times too large, and even a large one may not be real."], "caution": "Some of these results are doubtful; see the notes after them.", "values": {"magnetic_order": "ferromagnetic", "kind_of_order_is_decided_in_this_method": true, "net_moment_μB_per_formula_unit": 1.49, "magnetisation_T": 0.15, "site_moments_μB": {"Ti": -0.27, "Cr": 1.97, "Ir1": 0.06, "Ir2": 0.07}, "spin_polarisation_at_fermi_level_percent": -29, "with_spin_orbit": {"sizes_of_spin_moments_μB": {"Ti": 0.28, "Cr": 1.94}, "net_spin_moment_μB_per_formula_unit": 1.42}, "without_it_on_the_same_k_points": {"sizes_of_spin_moments_μB": {"Ti": 0.28, "Cr": 1.95}, "net_spin_moment_μB_per_formula_unit": 1.42}, "list_of_orders": [{"order": "parallel spins", "energy_meV_per_magnetic_atom": 0}, {"order": "spins opposed in none of the Cr–Cr pairs at 4.34 Å and all at 6.17 Å", "energy_meV_per_magnetic_atom": 5.2}, {"order": "spins opposed in 1/4 of the Cr–Cr pairs at 4.34 Å and all at 6.17 Å", "energy_meV_per_magnetic_atom": 14.6}, {"order": "spins opposed in all of the Cr–Cr pairs at 4.34 Å and all at 6.17 Å", "energy_meV_per_magnetic_atom": 17.6}]}, "structure": {"cell": {"a": 4.337, "c": 6.172}, "sites": [["Ti", "2g", 0, 0.5, 0.24], ["Cr", "1a", 0, 0, 0], ["Ir", "1b", 0.5, 0.5, 0], ["Ir", "1d", 0, 0, 0.5], ["Ag", "1c", 0.5, 0.5, 0.5], ["Al", "2g", 0, 0.5, 0.7524]], "relaxed_in": "r²SCAN", "starting_structure": "a calculated one from the Open Quantum Materials Database"}, "ground_state": {"method": "r²SCAN", "program": "dft", "energy_above_hull_meV_per_atom": 78}, "notes_on_the_results": {"notes": ["By their coarse meshes of k-points, the list's energies can be several meV off.", "The polarisation is averaged over about 0.1 eV, and is negative since it favours the minority spin.", "The opposed moments on Ti are too small to count in the order's name, and over 0.5 μB they would make it ferrimagnetic.", "This is the lowest state found from 12 collinear starts. The list's distances and energies, per Cr, are from rougher runs with fewer k-points, on the structure relaxed from parallel spins. With the two compared states relaxed and with the full k-points, the best other state lies 6.3 meV per Cr higher. The list leaves out further states, from +27 up."]}}